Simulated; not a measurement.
{"formula": "CaCoAgGe", "space_group": "P4/nmm", "property": "optical response and colour of a metal", "method": {"name": "r²SCAN", "program": "dft", "known_error": "In our tests on 21 metals, its reflectance near 633 nm missed the measured one by 4 percentage points in the median, but by 19 to 28 in copper, TiN and AuAl₂, and in an earlier test by 38 in VN."}, "notes": ["The spectrum is that of independent particles, without local fields or spin–orbit coupling. The free electrons' damping isn't calculated, but taken as 0.1 eV. The transitions between bands are smeared by 0.1 eV, and their lifetimes, which would smooth peaks and dips, are left out.", "A reflectance is a flat surface's at normal incidence, and the colour is that of its mirror reflection in daylight. They and ε are means over polarisations. The film is free-standing and has that mean ε, and the sunlight is AM1.5G. The sphere is far smaller than the wavelength, and a value for a range is a mean over photon energy. The dip is the lowest clear local minimum from 390 to 750 nm, and its place is only rough.", "r²SCAN puts the filled d bands of Ag too high, so any transitions from them begin too low, in a true metal by some tenths of an eV. These are the figures of the magnetic order that is given, and can change much with that order. The plasma energy and colour can be far off if the moments are false.", "The lowest plasmon is taken as the first energy at which ε₁ rises through zero with an ε₂ under 2, or under 5 if that zero is sharp. The strongest peak of energy loss can lie far higher. Over 8 eV ε₁ often grazes zero, so the plasmon can be many eV wide, and another zero could have counted. Its energy hasn't been tested against measurement.", "The remaining notes are on the crystal's structure and ground state.", "r²SCAN puts the magnetic metals Cr, Fe and Co too low in energy beside many of their compounds, so one that has been made can seem unstable, most of all where that element is among its competing phases."], "caution": "The crystal's structure or ground state is in some doubt; see the notes after the results.", "values": {"unscreened_plasma_energy_of_free_electrons_eV": 4.2, "least_unscreened_plasma_energy_over_polarisations_eV": 3.44, "polarisation_of_plasmon_and_onset": "across c", "lowest_plasmon_eV": 12.68, "interband_onset_eV": null, "reflectance_percent": {"450 nm": 40, "550 nm": 47, "633 nm": 53, "650 nm": 54}, "permittivity_at_633_nm": {"ε1": -5.1, "ε2": 12}, "dip_in_reflectance": {"wavelength_nm": 440, "reflectance_percent": 40}, "interband_ε2": {"0.5 eV": 29, "0.75 eV": 33, "1 eV": 34, "1.25 eV": 21, "1.5 eV": 14, "2 eV": 11, "3 eV": 8.5, "5 eV": 4.4}, "plasmonic_quality_−ε1/ε2_at_633_nm": 0.43, "colour_CIELAB": {"L*": 75, "a*": 3, "b*": 8, "C*": 8}, "sunlight_absorbed_by_an_opaque_piece_percent": 44, "daylight_through_a_10_nm_film_percent": 42, "width_of_hyperbolic_range_eV": 0.0, "absorption_of_a_small_sphere_in_water_um2_per_um3": {"400 to 700 nm": 23, "700 to 1350 nm": 7.8}, "mean_interband_ε2_from_800_to_2500_nm": 27}, "structure": {"origin_choice": 2, "cell": {"a": 3.901, "c": 10.22}, "sites": [["Ca", "2c", 0.25, 0.25, 0.2471], ["Co", "2a", 0.75, 0.25, 0], ["Ag", "2b", 0.75, 0.25, 0.5], ["Ge", "2c", 0.25, 0.25, 0.8785]], "relaxed_in": "r²SCAN", "starting_structure": "a calculated one from the Alexandria database"}, "ground_state": {"method": "r²SCAN", "program": "dft", "energy_above_hull_meV_per_atom": 130, "magnetic_order": "antiferromagnetic", "kind_of_order_is_decided_in_this_method": false}, "notes_on_the_results": {"notes": ["The free electrons' plasma energy is 4.20 eV (4.5 across c and 3.4 along c). The plasmon is given for light polarised across c, where the crystal conducts best. That polarisation's ε₁ first rises through zero at 5.23 eV, but with an ε₂ of 2.9 that is too damped to count as a plasmon. With such a loss a zero counts only if its width is under a fifth of its energy, and this one's width is 1.30 eV. The lowest zero that is sharp, or has little loss, is the plasmon at 12.68 eV.", "Up to 8 eV, the mean ε₂ of the transitions between bands has local peaks of 36 at 0.9 eV and 4.9 at 6.6 eV. For light polarised across c, the ε₂ of the transitions between bands is already over 1 at 0.3 eV, the lowest energy that is looked at, so no onset is given. A clear window, in which it stays under 1 just above the plasmon, is looked for only where the plasmon lies under 5 eV.", "At 633 nm, by axis, ε is −8.0 + 14i across c and 0.57 + 7.5i along c. Depending on the polarisation, it reflects 62% across c and 36% along c, a contrast of 26 points.", "The absorption of a small sphere of it in water has no strong, clear peak between 0.5 and 5 eV, but rises to 80 μm² per μm³ by 5 eV. The sphere's plasmon needs ε₁ near −3.5 and a small ε₂.", "From 1.82 eV to 4.61 eV, ε₁ is negative for one polarisation and positive for another, and that is the widest of several such stretches. But to count as hyperbolic it has to be larger in size than ε₂ in both, and no such range is 0.05 eV wide. Within that stretch it comes nearest at 3.37 eV, where ε is −3.8 + 6.4i across c and 5.2 + 8.8i along c.", "The remaining notes are on the crystal's structure and ground state.", "The magnetic order is undecided, since the lowest states are too close to rank with confidence. DFT often gives a metal weak moments that the real one lacks, so this one's may not be real."]}, "run_times": {"this_property": ["r²SCAN single point with independent-particle optics (8 atoms, 588 k-points, 147-point k-mesh for the optics, 128 bands, k·p interpolation between the k-points, spin-polarised): 3.0 min on 4 vCPUs (AMD EPYC)."]}}